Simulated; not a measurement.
{"formula": "Rb2KMnH6", "space_group": "Fm-3m", "property": "electric field gradients and quadrupole couplings", "method": {"name": "r²SCAN", "program": "dft", "known_error": "In our tests on 74 crystals, none a known magnet or with a U, 83 quadrupole couplings lay typically 10% from the measured ones, but small ones can be far off, and in four salts with nearly degenerate d orbitals Fe's Mössbauer splittings were mostly 1.6 to 3 times too large."}, "notes": ["The gradients are for atoms at rest. Vzz is the tensor's principal value of largest size. A coupling is the size of eQVzz/h, for the isotope's tabulated quadrupole moment Q (Stone, IAEA, INDC(NDS)-0833, 2021).", "The gradients are those of the magnetic state, whose order, uneven filling of the orbitals or slight distortion can give a site a gradient or an asymmetry that the structure's symmetry forbids. Where it makes a site's atoms differ, the largest is given. An NQR line leaves out the hyperfine field of that order, which would split it.", "Our tests had no ²H.", "The remaining notes are on the crystal's structure and ground state.", "r²SCAN can choose the wrong magnetic order, or give one to a crystal that really has none."], "caution": "The crystal's structure or ground state is in some doubt; see the notes after the results.", "structure": {"cell": {"a": 8.546}, "sites": [["Rb", "8c", 0.25, 0.25, 0.25], ["K", "4a", 0, 0, 0], ["Mn", "4b", 0.5, 0.5, 0.5], ["H", "24e", 0.3041, 0, 0]], "relaxed_in": "r²SCAN", "starting_structure": "a calculated one from the Alexandria database"}, "values": {"sites": {"Rb": {"Vzz_1e21_V_per_m2": -1.2, "asymmetry": 0.0, "isotope": "87Rb", "quadrupole_coupling_size_MHz": 3.86, "highest_NQR_line_MHz": 1.93}, "K": {"Vzz_1e21_V_per_m2": 0.24, "asymmetry": 0.0, "isotope": "39K", "quadrupole_coupling_size_MHz": 0.357, "highest_NQR_line_MHz": 0.178}, "Mn": {"Vzz_1e21_V_per_m2": 13.8, "asymmetry": 0.0, "isotope": "55Mn", "quadrupole_coupling_size_MHz": 110, "highest_NQR_line_MHz": 33.1}, "H": {"Vzz_1e21_V_per_m2": 0.87, "asymmetry": 0.21, "Vzz_axis": "along ⟨100⟩ (towards a neighbouring Mn)", "isotope": "2H", "quadrupole_coupling_size_MHz": 0.06, "highest_NQR_line_MHz": 0.048}}}, "ground_state": {"method": "r²SCAN", "program": "dft", "energy_above_hull_meV_per_atom": 10, "magnetic_order": "ferromagnetic", "kind_of_order_is_decided_in_this_method": false}, "notes_on_the_results": {"notes": ["The remaining notes are on the crystal's structure and ground state.", "The magnetic order is undecided, since no other order was obtained on this structure.", "A distortion to a lower symmetry strains the crystal by up to 0.3% and shifts atoms by up to 0.01 Å, which is averaged out in the structure that is given.", "Without a U, the gap in r²SCAN of a compound with moments on an open d shell can be several times too narrow."]}, "run_times": {"this_property": ["r²SCAN single point with electric field gradients (20 atoms, 108 k-points, spin-polarised): 53 s on 4 vCPUs (Intel Xeon)."]}}